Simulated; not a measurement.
{"formula": "C4H6CdClN3O3S", "space_group": "P-1", "property": "surface energy and band edges", "of": {"face": "(0 1 0)", "terminations": ["Cl, with half a plane of H at 1.63 Å, Cd at 2.04 Å, half a plane of H at 2.47 Å and C at 2.67 Å beneath it as cut", "half a plane of H, with half a plane of H at 0.85 Å, C at 1.05 Å, O at 1.31 Å, N at 1.55 Å, C at 1.89 Å, NH at 2.06 Å and OHS at 2.62 Å beneath it as cut"]}, "method": {"name": "r²SCAN+rVV10 on a slab", "program": "dft"}, "notes": ["The cut isn't flat, but goes round some atoms.", "The cut breaks 2.0 Cd–Cl (2.61 Å), 2.0 Cd–N (2.31 Å) and 2.0 Cd–O (2.33 Å) bonds per nm², for the two new faces together.", "The slab's two sides differ, so its energy and stress are their means, and any pair of numbers is in the order of the terminations.", "The slab is bare and stoichiometric. A learned potential (PET-OMat) chose its cut and starting positions, from which r²SCAN+rVV10 relaxed it, with its middle held.", "The remaining notes are on the crystal's structure and ground state.", "The gap in r²SCAN+rVV10 is typically 20 to 30% too narrow, by our tests."], "caution": "Some of these results are doubtful; see the notes after them.", "values": {"mean_surface_energy_J_per_m2": null, "ionisation_energy_eV": null, "electron_affinity_eV": null}, "structure": {"cell": {"a": 6.118, "b": 7.914, "c": 8.504, "alpha": 94.52, "beta": 102.26, "gamma": 91.86}, "sites": [["Cd", "1a", 0, 0, 0], ["Cd", "1c", 0, 0.5, 0], ["C", "2i", 0.1672, 0.3068, 0.4414], ["C", "2i", 0.2013, 0.1874, 0.5744], ["C", "2i", 0.445, 0.9193, 0.268], ["C", "2i", 0.4558, 0.6468, 0.259], ["O", "2i", 0.1215, 0.8864, 0.7741], ["O", "2i", 0.1366, 0.5764, 0.7774], ["O", "2i", 0.2643, 0.7215, 0.5695], ["N", "2i", 0.2591, 0.8557, 0.1721], ["N", "2i", 0.2659, 0.6829, 0.1667], ["N", "2i", 0.428, 0.2078, 0.6741], ["H", "2i", 0.0836, 0.21, 0.653], ["H", "2i", 0.1791, 0.0553, 0.5246], ["H", "2i", 0.1885, 0.4397, 0.4892], ["H", "2i", 0.28, 0.2844, 0.3589], ["H", "2i", 0.4959, 0.0521, 0.2953], ["H", "2i", 0.4856, 0.4789, 0.724], ["S", "2i", 0.1105, 0.7219, 0.6792], ["Cl", "2i", 0.2836, 0.2585, 0.0346]], "relaxed_in": "r²SCAN+rVV10", "starting_structure": "a measured one from the Crystallography Open Database", "slab": {"atoms": 76, "thickness_A": 15.8, "surface_cell": {"a": 6.12, "b": 8.5, "gamma": 77.7}}}, "ground_state": {"method": "r²SCAN+rVV10", "program": "dft", "energy_above_hull_meV_per_atom": 205, "magnetic_order": "none"}, "notes_on_the_results": {"notes": ["More than 3.5 Å below the face, neighbouring atoms move 0.6 Å against each other as the slab relaxes, so it may no longer be a piece of this crystal. So its figures are unreliable, and none is given as a value."], "on_the_method": {"known_error": "None applies, since it gives no value."}}, "run_times": {"this_property": ["The learned potential PET-OMat, first guess at the structure, which DFT may not use (38 atoms): 13 s on 4 vCPUs (Intel Xeon).", "The learned potential PET-OMat, screening and relaxations of candidate slabs, 4 runs: from 2.8 min (at most 128 atoms, 1 face) to 11 min (at most 128 atoms, 13 faces) on 16 vCPUs (AMD EPYC), summing to 24 min.", "r²SCAN+rVV10 relaxation in a fixed cell, 2 runs (6 k-points, cell with vacuum): 28 s (76 atoms, 6 steps) and 1.9 min (114 atoms, 10 steps) on 16 vCPUs.", "r²SCAN+rVV10 relaxation in a fixed cell (76 atoms, 6 k-points, cell with vacuum, 10 steps): 7 s on one H100 GPU.", "r²SCAN+rVV10 single point (114 atoms, 6 k-points, cell with vacuum): 4 s on one H100 GPU.", "r²SCAN+rVV10 single point, 5 runs: from 18 s (38 atoms, 42 k-points) to 2.9 min (76 atoms, 12 k-points, cell with vacuum) on 4 vCPUs, summing to 5.1 min.", "r²SCAN+rVV10 relaxation in a fixed cell, 2 runs (6 k-points, cell with vacuum): 1.7 min (114 atoms, 8 steps) and 4.2 min (190 atoms, 10 steps) on 16 vCPUs (Intel Xeon).", "r²SCAN+rVV10 single point, 5 runs (cell with vacuum): from 19 s (76 atoms, 4 k-points) to 1.8 min (190 atoms, 6 k-points) on 16 vCPUs (Intel Xeon), summing to 4.7 min.", "r²SCAN+rVV10 single point with band energies, 4 runs: from 10 s (38 atoms, 18 k-points, bands at 1 k-point) to 3.4 min (190 atoms, 6 k-points, bands at 17 k-points, cell with vacuum) on 16 vCPUs (Intel Xeon), summing to 5.2 min.", "HSE06 single point with band energies (38 atoms, 18 k-points, bands at 1 k-point): 19 s on 16 vCPUs (AMD EPYC).", "HSE06 single point, 2 runs (cell with vacuum): 1.7 min (76 atoms, 4 k-points) and 2.1 min (114 atoms, 2 k-points) on 16 vCPUs (Intel Xeon).", "Together these used 13 vCPU-hours and 11 s of an H100.", "These runs were for 3 cuts of its faces together."]}}